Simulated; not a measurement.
{"formula": "Cs6K3AlBi4", "space_group": "P6_3/mmc", "property": "electric field gradients and quadrupole couplings", "method": {"name": "r²SCAN+rVV10", "program": "dft", "known_error": "In our tests on 74 crystals, 83 quadrupole couplings of various elements lay typically 10% from the measured ones, and within 25% four times in five, though small ones can be far off."}, "notes": ["The gradients are for atoms at rest. Vzz is the tensor's principal value of largest size. A coupling is the size of eQVzz/h, for the isotope's tabulated quadrupole moment Q (Stone, IAEA, INDC(NDS)-0833, 2021, and for Bi arXiv:2503.19488). A site's number counts its element's sites in the structure's order. The gradients are calculated with harder PAW data than usual, which can change the gradients at elements other than Bi by about a tenth.", "Spin–orbit coupling is left out, which can move the gradients at and beside Bi. In our tests it moved some heavy elements' by next to nothing, and Bi's in Bi₂Se₃ by over half.", "The remaining notes are on the crystal's structure and ground state.", "The ground state's band edges weren't searched for again with spin–orbit coupling, so its gap with that may be too wide. The ground state's two gaps alone don't show whether spin–orbit coupling has inverted the bands.", "Without spin–orbit coupling, the gap in r²SCAN+rVV10 of a compound of Pb, Bi or Po can be far wider than the real one, as it is in PbTe and Bi₂Te₃.", "With spin–orbit coupling a gap in r²SCAN+rVV10 is usually too narrow, unless the bands are inverted, so it needn't be nearer the real one than the gap without."], "caution": "Some of these results are doubtful; see the notes after them.", "structure": {"cell": {"a": 11.11, "c": 11.659}, "sites": [["Cs", "12k", 0.2097, 0.4194, 0.5409], ["K", "6h", 0.1193, 0.2386, 0.25], ["Al", "2c", "1/3", "2/3", 0.25], ["Bi", "2a", 0, 0, 0], ["Bi", "6h", 0.4752, 0.9504, 0.25]], "relaxed_in": "r²SCAN+rVV10", "starting_structure": "a guess, made by putting other elements into another crystal's structure, and relaxing or resizing it with learned potentials"}, "values": {"sites": {"Cs": {"Vzz_1e21_V_per_m2": 6.75, "asymmetry": 0.24, "isotope": "133Cs", "quadrupole_coupling_size_MHz": 0.56, "highest_NQR_line_MHz": 0.119}, "K": {"Vzz_1e21_V_per_m2": -1.64, "asymmetry": 0.16, "isotope": "39K", "quadrupole_coupling_size_MHz": 2.38, "highest_NQR_line_MHz": 1.2}, "Al": {"Vzz_1e21_V_per_m2": 3.9, "asymmetry": 0.0, "isotope": "27Al", "quadrupole_coupling_size_MHz": 13.8, "highest_NQR_line_MHz": 4.15}, "Bi1": {"Vzz_1e21_V_per_m2": -0.69, "asymmetry": 0.0, "Vzz_axis": "along c", "isotope": "209Bi", "quadrupole_coupling_size_MHz": 7.0, "highest_NQR_line_MHz": 1.17}, "Bi2": {"Vzz_1e21_V_per_m2": -36.7, "asymmetry": 0.93, "Vzz_axis": "at right angles to c", "isotope": "209Bi", "quadrupole_coupling_size_MHz": 375, "highest_NQR_line_MHz": 57.9}}}, "ground_state": {"method": "r²SCAN+rVV10", "program": "dft", "energy_above_hull_meV_per_atom": 0, "magnetic_order": "none"}, "notes_on_the_results": {"notes": ["By Löwdin's projections, Bi1's p orbital along the axis of Vzz holds 1.52 electrons, and the two across it 1.38 each on average; Bi2's p orbital along the axis of Vzz holds 1.49 electrons, and the two across it 1.23 each on average. These counts move charge from anions to cations, so they compare only between sites with like neighbours, and to about 0.03 electron. In our tests such counts followed large changes of a gradient, but not always those of about 10%.", "Where the asymmetry is near 1, Vzz's sign and axis say little."]}, "run_times": {"this_property": ["r²SCAN+rVV10 single point with electric field gradients (28 atoms, 4×4×4 k-mesh, 800 eV cutoff): 99 s on 16 vCPUs (Intel Xeon).", "r²SCAN+rVV10 single point (28 atoms, 4×4×4 k-mesh): 49 s on 16 vCPUs (Intel Xeon).", "Together these used 39 vCPU-minutes."]}}